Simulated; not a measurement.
{"formula": "Fe2Ni", "space_group": "Immm", "property": "optical response and colour of a metal", "method": {"name": "r²SCAN", "program": "dft", "known_error": "In our tests on 21 metals, its reflectance near 633 nm missed the measured one by 4 percentage points in the median, but by 19 to 28 in copper, TiN and AuAl₂, and in an earlier test by 38 in VN."}, "notes": ["The spectrum is that of independent particles, without local fields or spin–orbit coupling. The free electrons' damping isn't calculated, but taken as 0.1 eV. The transitions between bands are smeared by 0.1 eV, and their lifetimes, which would smooth peaks and dips, are left out.", "A reflectance is a flat surface's at normal incidence, and the colour is that of its mirror reflection in daylight. They and ε are means over polarisations. The film is free-standing and has that mean ε, and the sunlight is AM1.5G. The sphere is far smaller than the wavelength, and a value for a range is a mean over photon energy.", "These are the figures of the magnetic order that is given, and can change much with that order. The plasma energy and colour can be far off if the moments are false.", "The lowest plasmon is taken as the first energy at which ε₁ rises through zero with an ε₂ under 2, or under 5 if that zero is sharp. The strongest peak of energy loss can lie far higher. Over 8 eV ε₁ often grazes zero, so the plasmon can be many eV wide, and another zero could have counted. Its energy hasn't been tested against measurement.", "The remaining notes are on the crystal's structure and ground state.", "r²SCAN puts the magnetic metals Cr, Fe and Co too low in energy beside many of their compounds, so one that has been made can seem unstable, most of all where that element is among its competing phases.", "r²SCAN can give a metal moments that are too large, or that the real one lacks, and can choose the wrong order."], "values": {"unscreened_plasma_energy_of_free_electrons_eV": 6.83, "least_unscreened_plasma_energy_over_polarisations_eV": 6.56, "polarisation_of_plasmon_and_onset": "none, as they are those of the mean ε", "lowest_plasmon_eV": 12.3, "interband_onset_eV": null, "reflectance_percent": {"450 nm": 56, "550 nm": 59, "633 nm": 57, "650 nm": 57}, "permittivity_at_633_nm": {"ε1": -2.0, "ε2": 22}, "interband_ε2": {"0.5 eV": 30, "0.75 eV": 22, "1 eV": 27, "1.25 eV": 20, "1.5 eV": 16, "2 eV": 22, "3 eV": 14, "5 eV": 5.9}, "plasmonic_quality_−ε1/ε2_at_633_nm": 0.09, "colour_CIELAB": {"L*": 81, "a*": -2, "b*": 2, "C*": 3}, "sunlight_absorbed_by_an_opaque_piece_percent": 34, "daylight_through_a_10_nm_film_percent": 20, "width_of_hyperbolic_range_eV": 0.0, "absorption_of_a_small_sphere_in_water_um2_per_um3": {"400 to 700 nm": 15, "700 to 1350 nm": 5.7}, "mean_interband_ε2_from_800_to_2500_nm": 22}, "structure": {"cell": {"a": 2.635, "b": 3.159, "c": 8.328}, "sites": [["Fe", "4i", 0, 0, 0.3348], ["Ni", "2a", 0, 0, 0]], "relaxed_in": "r²SCAN", "starting_structure": "a calculated one from the Alexandria database"}, "ground_state": {"method": "r²SCAN", "program": "dft", "energy_above_hull_meV_per_atom": 38, "magnetic_order": "ferromagnetic"}, "notes_on_the_results": {"notes": ["The free electrons' plasma energy is 6.83 eV (6.6 along a, 7.2 along b and 6.8 along c). The mean ε₁ first rises through zero at 6.98 eV, but with an ε₂ of 3.2 that is too damped to count as a plasmon. With such a loss a zero counts only if its width is under a fifth of its energy, and this one's width is 2.70 eV. The lowest zero that is sharp, or has little loss, is the plasmon at 12.30 eV.", "Up to 8 eV, the mean ε₂ of the transitions between bands has local peaks of 22 at 2.0 eV and 5.3 at 7.4 eV. It is already over 1 at 0.3 eV, the lowest energy that is looked at, so no onset is given. A clear window, in which it stays under 1 just above the plasmon, is looked for only where the plasmon lies under 5 eV.", "At 633 nm, depending on the polarisation, it reflects 59% along a, 54% along b and 58% along c, a contrast of 5 points.", "The absorption of a small sphere of it in water has no strong, clear peak between 0.5 and 5 eV, but rises to 91 μm² per μm³ by 5 eV. The sphere's plasmon needs ε₁ near −3.5 and a small ε₂.", "From 6.78 eV to 7.10 eV, ε₁ is negative for one polarisation and positive for another, and that is the widest of several such stretches. But to count as hyperbolic it has to be larger in size than ε₂ in both, and no such range is 0.05 eV wide. Within that stretch it comes nearest at 6.99 eV, where ε is −0.35 + 2.8i along a, 0.43 + 3.8i along b and −0.04 + 3.1i along c."]}, "run_times": {"this_property": ["r²SCAN single point with independent-particle optics (3 atoms, 6,480 k-points, 3,240-point k-mesh for the optics, 58 bands, k·p interpolation between the k-points, spin-polarised): 56 s on 16 vCPUs (AMD EPYC)."]}}